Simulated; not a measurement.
{"formula": "NaCaZnScSi4O12", "space_group": "C2", "property": "electric field gradients and quadrupole couplings", "method": {"name": "r²SCAN", "program": "dft", "known_error": "In our tests on 74 crystals, 83 quadrupole couplings of various elements lay typically 10% from the measured ones, and within 25% four times in five, though small ones can be far off."}, "notes": ["The gradients are for atoms at rest. Vzz is the tensor's principal value of largest size. A coupling is the size of eQVzz/h, for the isotope's tabulated quadrupole moment Q (Stone, IAEA, INDC(NDS)-0833, 2021). A site's number counts its element's sites in the structure's order.", "The remaining notes are on the crystal's structure and ground state.", "The gap in r²SCAN is typically 20 to 30% too narrow, by our tests."], "caution": "Some of these results are doubtful; see the notes after them.", "structure": {"cell": {"a": 9.832, "b": 8.977, "c": 5.295, "beta": 106.19}, "sites": [["Na", "2a", 0, -0.0004, 0], ["Ca", "2b", 0, 0.3959, 0.5], ["Zn", "2a", 0, 0.5994, 0], ["Sc", "2b", 0, 0.7975, 0.5], ["Si", "4c", 0.2111, 0.1075, 0.511], ["Si", "4c", 0.2112, 0.2887, 0.0131], ["O", "4c", 0.1176, 0.6108, 0.4011], ["O", "4c", 0.1183, 0.7808, 0.8939], ["O", "4c", 0.1379, 0.4462, 0.9278], ["O", "4c", 0.1411, 0.9477, 0.4368], ["O", "4c", 0.149, 0.2151, 0.2473], ["O", "4c", 0.1505, 0.1859, 0.7408]], "relaxed_in": "r²SCAN", "starting_structure": "a calculated one from the Materials Project"}, "values": {"sites": {"Na": {"Vzz_1e21_V_per_m2": 1.15, "asymmetry": 0.55, "Vzz_axis": "at 86° to its shortest bond (to O)", "isotope": "23Na", "quadrupole_coupling_size_MHz": 2.89, "highest_NQR_line_MHz": 1.52}, "Ca": {"Vzz_1e21_V_per_m2": 4.66, "asymmetry": 0.71, "isotope": "43Ca", "quadrupole_coupling_size_MHz": 4.59, "highest_NQR_line_MHz": 0.931}, "Zn": {"Vzz_1e21_V_per_m2": 1.47, "asymmetry": 0.01, "isotope": "67Zn", "quadrupole_coupling_size_MHz": 4.35, "highest_NQR_line_MHz": 1.3}, "Sc": {"Vzz_1e21_V_per_m2": 1.18, "asymmetry": 0.94, "isotope": "45Sc", "quadrupole_coupling_size_MHz": 6.28, "highest_NQR_line_MHz": 1.22}, "Si1": {"Vzz_1e21_V_per_m2": -3.48, "asymmetry": 0.44}, "Si2": {"Vzz_1e21_V_per_m2": -4.31, "asymmetry": 0.3}, "O1": {"Vzz_1e21_V_per_m2": 5.02, "asymmetry": 0.26, "isotope": "17O", "quadrupole_coupling_size_MHz": 3.11, "highest_NQR_line_MHz": 0.92}, "O2": {"Vzz_1e21_V_per_m2": 5.08, "asymmetry": 0.52, "isotope": "17O", "quadrupole_coupling_size_MHz": 3.15, "highest_NQR_line_MHz": 0.902}, "O3": {"Vzz_1e21_V_per_m2": 6.22, "asymmetry": 0.08, "isotope": "17O", "quadrupole_coupling_size_MHz": 3.85, "highest_NQR_line_MHz": 1.15}, "O4": {"Vzz_1e21_V_per_m2": 4.89, "asymmetry": 0.11, "isotope": "17O", "quadrupole_coupling_size_MHz": 3.03, "highest_NQR_line_MHz": 0.906}, "O5": {"Vzz_1e21_V_per_m2": 8.24, "asymmetry": 0.28, "isotope": "17O", "quadrupole_coupling_size_MHz": 5.1, "highest_NQR_line_MHz": 1.51}, "O6": {"Vzz_1e21_V_per_m2": 8.31, "asymmetry": 0.15, "isotope": "17O", "quadrupole_coupling_size_MHz": 5.14, "highest_NQR_line_MHz": 1.54}}}, "ground_state": {"method": "r²SCAN", "program": "dft", "energy_above_hull_meV_per_atom": 4, "magnetic_order": "none"}, "notes_on_the_results": {"notes": ["Where the asymmetry is near 1, Vzz's sign and axis say little."]}, "run_times": {"this_property": ["r²SCAN single point with electric field gradients (20 atoms, 168 k-points): 11 s on 16 vCPUs (Intel Xeon)."]}}